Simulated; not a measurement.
{"formula": "Pd7InAs2Te2", "space_group": "I4/mmm", "property": "electric field gradients and quadrupole couplings", "method": {"name": "r²SCAN", "program": "dft", "known_error": "In our tests on 74 crystals, 83 quadrupole couplings of various elements lay typically 10% from the measured ones, and within 25% four times in five, though small ones can be far off."}, "notes": ["The gradients are for atoms at rest. Vzz is the tensor's principal value of largest size. A coupling is the size of eQVzz/h, for the isotope's tabulated quadrupole moment Q (Stone, IAEA, INDC(NDS)-0833, 2021). A site's number counts its element's sites in the structure's order.", "Spin–orbit coupling is left out, which can move the gradients at and beside In and Te. In our tests it moved some heavy elements' by next to nothing, and Bi's in Bi₂Se₃ by over half."], "caution": "Some of these results are doubtful; see the notes after them.", "values": {"sites": {"Pd1": {"Vzz_1e21_V_per_m2": null}, "Pd2": {"Vzz_1e21_V_per_m2": null}, "Pd3": {"Vzz_1e21_V_per_m2": null}, "In": {"Vzz_1e21_V_per_m2": null}, "As": {"Vzz_1e21_V_per_m2": -9.03, "asymmetry": 0.0, "Vzz_axis": "along c (towards a neighbouring Pd)", "isotope": "75As", "quadrupole_coupling_size_MHz": 67.9, "highest_NQR_line_MHz": 34.0}, "Te": {"Vzz_1e21_V_per_m2": -15.8, "asymmetry": 0.0}}}, "structure": {"cell": {"a": 3.956, "c": 29.573}, "sites": [["Pd", "2a", 0, 0, 0], ["Pd", "4e", 0, 0, 0.201], ["Pd", "8g", 0, 0.5, 0.0703], ["In", "2b", 0, 0, 0.5], ["As", "4e", 0, 0, 0.1188], ["Te", "4e", 0, 0, 0.2924]], "relaxed_in": "r²SCAN", "starting_structure": "a calculated one from the Alexandria database"}, "ground_state": {"method": "r²SCAN", "program": "dft", "energy_above_hull_meV_per_atom": 35, "magnetic_order": "none"}, "notes_on_the_results": {"notes": ["In 10²¹ V/m², Vzz comes out as −6.37 (asymmetry 0.00) at Pd1, −2.97 (asymmetry 0.00) at Pd2 and +3.3 (asymmetry 0.04) at Pd3. That isn't given as a value, since it's what is left of large parts that cancel, on which our codes have disagreed.", "In 10²¹ V/m², Vzz comes out as under 0.005 in size at In. That isn't given as a value, since it changes much with the k-points.", "By Löwdin's projections, As's p orbital along the axis of Vzz holds 1.23 electrons, and the two across it 1.10 each on average. These counts move charge from anions to cations, so they compare only between sites with like neighbours, and to about 0.03 electron. In our tests an imbalance of under 0.2 electron followed the gradient poorly.", "At Te, a coarser mesh of k-points may change the gradient by up to a quarter, or by 0.04 × 10²¹ V/m² where it is small."]}, "run_times": {"this_property": ["r²SCAN single point with electric field gradients (12 atoms, 1,024 k-points): 19 s on 16 vCPUs (Intel Xeon).", "r²SCAN single point with electric field gradients (12 atoms, 400 k-points): 20 s on 4 vCPUs (Intel Xeon).", "r²SCAN single point (12 atoms, 400 k-points): 34 s on 4 vCPUs (Intel Xeon).", "Together these used 8.7 vCPU-minutes."]}}